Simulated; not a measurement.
{"formula": "Hf2TiZn6", "space_group": "P6/mmm", "property": "magnetic moments under pressure", "method": {"name": "r²SCAN, from cells of slightly less and more volume with the shape and atoms relaxed, at 0 K", "program": "dft", "known_error": "In our tests of r²SCAN on three strongly magnetic metals, the net moment's fall with pressure was within 12% of the measured one in two of them, but three times too small in YFe₂, and in 29 crystals whose d ln m/d ln V was 1 or more, another meta-GGA found no magnetic order in half, and typically differed by a factor of two in the rest."}, "notes": ["The values leave out spin–orbit coupling.", "The remaining notes are on the crystal's structure and ground state.", "r²SCAN can give a metal moments that are too large, or that the real one lacks, and can choose the wrong order."], "caution": "The crystal's structure or ground state is in some doubt; see the notes after the results.", "structure": {"cell": {"a": 7.381, "c": 3.06}, "sites": [["Hf", "2c", "1/3", "2/3", 0], ["Ti", "1a", 0, 0, 0], ["Zn", "6k", 0.3303, 0, 0.5]], "relaxed_in": "r²SCAN", "starting_structure": "a calculated one from the Alexandria database"}, "values": {"log_moment_slope_with_log_volume": 3.53, "hydrostatic_bulk_modulus_GPa": 117}, "ground_state": {"method": "r²SCAN", "program": "dft", "energy_above_hull_meV_per_atom": 40, "magnetic_order": "antiferromagnetic", "kind_of_order_is_decided_in_this_method": false}, "notes_on_the_results": {"notes": ["With 2% less and more volume (steps of 0.02 in ln V), and the shape and atoms relaxed, in the same magnetic order, the pressure changes by +2.44 and −2.24 GPa, which is a bulk modulus of 117 GPa. Each 1% of volume changes a by 0.29% and c by 0.42%.", "The integral of the spin density's size, which is 0.11 μB per atom, changes by −6.97% when squeezed and by +7.14% when stretched, so d ln m/d ln V is 3.53.", "The remaining notes are on the crystal's structure and ground state.", "The magnetic order is undecided, since the lowest states are too close to rank with confidence."]}, "run_times": {"this_property": ["r²SCAN relaxation in a fixed cell, 8 runs (36 atoms, 192 k-points, spin-polarised): from 3.0 min (1 step) to 6.6 min (3 steps) on 16 vCPUs (Intel Xeon), summing to 35 min."]}}